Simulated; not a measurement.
{"formula": "NiGaO3", "space_group": "P-1", "property": "lattice thermal conductivity", "of": {"temperature_K": 600}, "method": {"name": "the phonons' Boltzmann equation with three-phonon, four-phonon and isotope scattering but none by spins, and wave-like tunnelling between branches, on forces from r²SCAN+U", "program": "The DFT code, phono3py 4.13 and FourPhonon 1.3, with our own scripts for the force constants", "known_error": "In our test of r²SCAN near 300 K on 44 crystals that are bonded in three dimensions, it lay typically 13% above single crystals' measured values and 50% above polycrystals', and one in ten was off by a factor of 2. None of those was a metal or a magnet, or held hydrogen."}, "notes": ["The crystal is taken as perfectly ordered, and any mixing of its elements on one kind of site, as in a solid solution, would usually lower the conductivity, and greatly if their masses differ widely.", "The conductivity is a mean over directions, for the perfect lattice as it is at 0 K, whether or not that survives to this temperature.", "The force constants were fitted to the forces in 70 randomly displaced supercells, with Born charges found by perturbation theory with PBEsol+U, on the crystal as relaxed in that, with a U of 6.2 eV on Ni.", "The forces are those of the antiferromagnetic state that was calculated, at 0 K. Heat that the spins carry is left out, and so is their scattering of phonons. That scattering would lower the lattice's part, above all where the spins are disordered. In our test at 300 K, MnF₂, MnO and MnTe, and NiO and Fe₂O₃ with a U, came out at 0.7 to 1.4 times their measured conductivities, but Cr₂O₃ at 3.4 times.", "The strongest bonds set the cubic forces' share, which says little of a loosely held atom.", "The carriers' medians are weighted by the heat that each mode carries, and that of the free path needn't be the product of the other two. These medians follow whichever modes still carry the heat, so more scattering can raise them.", "Branches are counted from the lowest at each wavevector.", "The phonons' mesh has 891 wavevectors, and a listed mode's share of the heat is that of all its equivalent wavevectors together. The modes nearest Γ also stand for the longer waves that the mesh misses, so their shares, and those of the lowest frequencies, depend on the mesh.", "Tunnelling between branches is in the conductivity, and is left out of the shares of the heat and of the medians.", "The grains' walls are taken to scatter every phonon. The values by axis within one grain have the bulk crystal's tunnelling.", "The heat capacity and the diffusivity too are the vibrations' alone.", "Wavevectors q are in the reciprocal axes of the conventional cell.", "The remaining notes are on the crystal's structure and ground state.", "In our tests on oxides, the gap in r²SCAN with a U missed measured ones by 0.5 eV on average, and was about as often too wide as too narrow.", "r²SCAN+U can choose the wrong magnetic order, or give one to a crystal that really has none."], "structure": {"cell": {"a": 4.871, "b": 4.927, "c": 5.187, "alpha": 62.45, "beta": 89.3, "gamma": 62.32}, "sites": [["Ni", "2i", 0.1546, 0.1928, 0.4626], ["Ga", "2i", 0.3578, 0.7831, 0.0734], ["O", "2i", 0.049, 0.0075, 0.2537], ["O", "2i", 0.2529, 0.2919, 0.7481], ["O", "2i", 0.4294, 0.3167, 0.2421]], "relaxed_in": "r²SCAN+U (U = 2.4 eV on Ni)", "starting_structure": "a calculated one from the Alexandria database"}, "values": {"conductivity_W_per_m_K": 6.3, "conductivity_by_axis_W_per_m_K": {"a": 6.6, "b": 6.3, "c": 6.9}, "principal_conductivities_W_per_m_K": [5.0, 6.6, 7.3], "isotopically_pure_conductivity_W_per_m_K": 6.3, "conductivity_in_100_nm_grains_W_per_m_K": 4.7, "conductivity_by_axis_within_one_100_nm_grain_W_per_m_K": {"a": 5.0, "b": 4.8, "c": 5.1}, "frequency_below_which_heat_is_carried_in_100_nm_grains_cm-1": {"50%": 111, "90%": 278}, "percent_of_heat_by_the_lowest_three_branches_in_100_nm_grains": 74, "lattice_thermal_diffusivity_mm2_per_s": 1.6, "isochoric_heat_capacity_MJ_per_m3_K": 4.03, "heat_carriers": {"median_free_path_nm": 22, "median_speed_km_per_s": 3.8, "median_lifetime_ps": 4.5, "percent_of_heat_capacity_that_carries_half_the_heat": 0.64}, "frequency_below_which_heat_is_carried_cm-1": {"50%": 91, "90%": 243}, "percent_of_heat_by_frequency_cm-1": {"0 to 50": 17, "50 to 100": 39, "100 to 150": 24, "150 to 200": 7, "200 to 250": 5, "250 to 300": 3, "300 to 350": 1, "over 350": 5}, "percent_of_heat_by_branch": {"1": 21, "2": 31, "3": 28, "4": 2, "5": 2, "6": 2, "7 to 30": 12}, "modes_that_carry_the_most_heat": [{"branch": 3, "at": "q = (0, 0, 1/9)", "equivalent_wavevectors": 2, "frequency_cm-1": 60, "speed_km_per_s": 7.2, "lifetime_ps": 29, "percent_of_heat": 4.8}, {"branch": 3, "at": "q = (1/11, 1/9, 0)", "equivalent_wavevectors": 2, "frequency_cm-1": 68, "speed_km_per_s": 7.7, "lifetime_ps": 16, "percent_of_heat": 3.0}, {"branch": 1, "at": "q = (1/11, 0, −1/9)", "equivalent_wavevectors": 2, "frequency_cm-1": 38, "speed_km_per_s": 3.9, "lifetime_ps": 53, "percent_of_heat": 2.4}, {"branch": 3, "at": "q = (1/11, 0, 0)", "equivalent_wavevectors": 2, "frequency_cm-1": 52, "speed_km_per_s": 7.1, "lifetime_ps": 16, "percent_of_heat": 2.2}, {"branch": 3, "at": "q = (0, 1/9, 1/9)", "equivalent_wavevectors": 2, "frequency_cm-1": 68, "speed_km_per_s": 7.4, "lifetime_ps": 11, "percent_of_heat": 1.9}, {"branch": 1, "at": "q = (0, 1/9, 0)", "equivalent_wavevectors": 2, "frequency_cm-1": 38, "speed_km_per_s": 3.8, "lifetime_ps": 42, "percent_of_heat": 1.8}, {"branch": 2, "at": "q = (1/11, 1/9, 1/9)", "equivalent_wavevectors": 2, "frequency_cm-1": 41, "speed_km_per_s": 4.2, "lifetime_ps": 31, "percent_of_heat": 1.7}, {"branch": 2, "at": "q = (1/11, 0, 0)", "equivalent_wavevectors": 2, "frequency_cm-1": 30, "speed_km_per_s": 4.3, "lifetime_ps": 30, "percent_of_heat": 1.5}], "heat_capacity_weighted_anharmonic_linewidth_percent_of_frequency": 3.4, "cubic_forces_at_classical_thermal_displacements_percent_of_harmonic": 20, "four_phonon_percent_of_heat_carrying_phonons_scattering": 8, "tunnelling_percent_of_conductivity": 9}, "ground_state": {"method": "r²SCAN+U", "program": "dft", "energy_above_hull_meV_per_atom": 113, "magnetic_order": "antiferromagnetic"}, "notes_on_the_results": {"notes": ["The direction of the lowest principal value lies 27° from the normal to a and c.", "The conductivity would be 8% higher without four-phonon scattering, and unchanged in the relaxation-time approximation.", "Our own correction for the longest sound waves, which phono3py's mesh samples poorly, gives 14% of the conductivity.", "Tunnelling isn't calculated again for the mean values without four-phonon scattering, with one isotope of each element and in grains, but is held at 0.59 W/(m K).", "By the fitted force constants, the lowest optical mode at Γ is 172 cm⁻¹, with 87% of its kinetic energy on Ga and 11% on Ni; and the lowest mode of the waves that double the cell, at q = (1/2, 1/2, 0), is 127 cm⁻¹, with 79% of its kinetic energy on Ga and 14% on O.", "A separate calculation of its harmonic spectrum, by frozen waves, found no imaginary mode at its own wavevectors."]}, "run_times": {"this_property": ["Drawing of randomly displaced supercells: 2 s on 4 vCPUs (AMD EPYC).", "r²SCAN+U single point, 74 runs (spin-polarised): from 24 s (60 atoms, 2×2×2 k-mesh) to 3.1 min (100 atoms, 2×2×2 k-mesh) on 16 vCPUs, summing to 76 min.", "PBEsol+U single point, 6 runs (20 atoms, spin-polarised): from 8 s (32 k-points, light settings) to 1.8 min (256 k-points) on 4 vCPUs, summing to 3.2 min.", "PBEsol+U search for the lowest filling of the orbitals, 2 runs (20 atoms, 18 k-points, spin-polarised, light settings): 6 to 15 s each on 4 vCPUs.", "PBEsol+U relaxation (20 atoms, 108 k-points, spin-polarised, 7 steps): 1.7 min on 4 vCPUs (Intel Xeon 6975P-C).", "PBEsol+U single point with band energies, 2 runs (20 atoms, 224 k-points, spin-polarised): 68 s (bands at 60 k-points) and 84 s (bands at 359 k-points) on 4 vCPUs.", "PBEsol+U single point with band energies (20 atoms, 224 k-points, bands at 30 k-points, spin-polarised): 3 s on one H100 GPU.", "PBEsol+U DFPT permittivity and Born charges with their ground state (20 atoms, 224 k-points, 600-point k-mesh for the field's response in a reduced basis, spin-polarised): 8.7 min on one H100 GPU.", "phono3py and FourPhonon, phonon Boltzmann transport with three-phonon scattering and randomly sampled four-phonon processes, after a fit of force constants to given forces (10 atoms, 891 three-phonon q-points): 10 min on 16 vCPUs (AMD EPYC).", "Together these used 23 vCPU-hours and 8.8 min of an H100."]}}